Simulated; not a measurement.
{"formula": "LaMg2CrH8", "space_group": "P-3m1", "property": "magnetic ground state among collinear orders", "method": {"name": "r²SCAN", "program": "dft", "known_error": "On insulators without a U in our tests, it told rightly whether a magnet has a net moment or is an antiferromagnet in 124 of 135, missed measured ordered moments by 0.4 μB on average, and gave an order to 9 of 22 that really have none. Its competing phases and elements may have used any of our builds. Put on one zero, their energies agreed within 0.13 meV per atom in nine of ten, but about one magnetic run in fifty ended in another state."}, "notes": ["The moments are spins alone, and a site's is that within a sphere whose radius is about 0.4 of its atom's shortest bond.", "r²SCAN puts the magnetic metals Cr, Fe and Co too low in energy beside many of their compounds, so this crystal's energy above the hull may be too high."], "caution": "Some of these results are doubtful; see the notes after them.", "values": {"magnetic_order": "antiferromagnetic", "kind_of_order_is_decided_in_this_method": true, "net_moment_μB_per_formula_unit": 0.0, "site_moments_μB": {"Cr": [0.71, -0.71]}, "list_of_orders": [{"order": "the ground state's order (spins opposed in none of the Cr–Cr pairs at 4.64 Å and all at 6.15 Å)", "energy_meV_per_magnetic_atom": -5.9}, {"order": "spins opposed in 2/3 of the Cr–Cr pairs at 4.64 Å and all at 6.15 Å", "energy_meV_per_magnetic_atom": -3.7}, {"order": "parallel spins", "energy_meV_per_magnetic_atom": 0}, {"order": "spins opposed in 1/3 of the Cr–Cr pairs at 4.64 Å and none at 6.15 Å", "energy_meV_per_magnetic_atom": 13.1}]}, "structure": {"cell": {"a": 4.65, "c": 6.109}, "sites": [["La", "1a", 0, 0, 0], ["Mg", "2d", "1/3", "2/3", 0.3855], ["Cr", "1b", 0, 0, 0.5], ["H", "2d", "1/3", "2/3", 0.0597], ["H", "6i", 0.1705, 0.8295, 0.6564]], "relaxed_in": "r²SCAN", "starting_structure": "a calculated one from the Alexandria database"}, "ground_state": {"method": "r²SCAN", "program": "dft", "energy_above_hull_meV_per_atom": 25}, "notes_on_the_results": {"notes": ["By their coarse meshes of k-points, the list's energies can be several meV off.", "Spins are parallel out to 4.65 Å, and opposed in all of the Cr–Cr pairs at 6.11 Å and in all at 7.68 Å. The spins form alternating (001) layers, 6.1 Å apart.", "This is the lowest state found from ten collinear starts. The list's distances and energies, per Cr, are from rougher runs with fewer k-points, on the structure relaxed from parallel spins. With the two compared states relaxed and with the full k-points, this state lies 9.7 meV per Cr below parallel spins. The list leaves out further states, from +19.5 up.", "Calculated moments can open a gap as narrow as this crystal's in one that is really a metal, as r²SCAN's do in TaSe₂, though a real gap may also be wider."]}}